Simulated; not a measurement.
{"formula": "CaNi(CO3)2", "space_group": "R-3", "property": "surface energy and band edges", "of": {"face": "(0 0 0 1)", "termination": "half a plane of Ni, with CO3 at 1.20 Å beneath it as cut"}, "method": {"name": "r²SCAN+U (U = 2.4 eV on Ni) on a slab, with HSE06 for the band edges that are marked so", "program": "dft", "known_error": "Magnets with a gap are untested, and on ten faces of other crystals ionisation energies were on average 0.8 eV too low in r²SCAN and 0.4 eV off in HSE06, and up to 1.7 and 1.1 too low. No slab in those tests had a U."}, "notes": ["The slab was started in the crystal's magnetic order, and no other was tried at the face.", "The band edges are the crystal's own, and leave out the face's states in the gap.", "The moments are sizes, for each element's outermost atoms, however deep those lie. Each is within a sphere whose radius is about 0.4 of its atom's shortest bond, so a change in that bond at the face changes the value by that alone.", "The cut leaves half of one plane on each side, and a face that ends in a whole plane can have very different values.", "The cut breaks 15.1 Ni–O (2.07 Å) bonds per nm², for the two new faces together.", "With a U, the d or f electrons at a face may have several states, and no other was sought.", "The slab is bare and stoichiometric. A learned potential (PET-OMat) chose its cut and starting positions, from which r²SCAN+U relaxed it, with its middle held. A reconstruction may have been missed.", "The remaining notes are on the crystal's structure and ground state.", "In our tests on oxides of divalent Mn or Ni, the gap in r²SCAN with a U was mostly too narrow, by up to 1.8 eV.", "r²SCAN+U can choose the wrong magnetic order, or give one to a crystal that really has none."], "caution": "Some of these results are doubtful; see the notes after them.", "values": {"surface_energy_J_per_m2": 1.01, "ionisation_energy_eV": 6.69, "electron_affinity_eV": 2.78, "ionisation_energy_hse06_eV": 7.56, "electron_affinity_hse06_eV": 2.3, "gap_at_face_eV": 2.39, "filled_surface_states_above_valence_top_eV": 0.36, "empty_surface_states_below_conduction_bottom_eV": 1.17, "tensile_surface_stress_averaged_over_directions_N_per_m": 0.1, "outer_atoms_move_out_from_slab_middle_A": {"Ni": -0.29}, "moment_within_spheres_of_topmost_atoms_μB": {"Ni": 1.65}, "their_moment_within_spheres_in_the_crystal_μB": {"Ni": 1.73}}, "structure": {"cell": {"a": 4.787, "c": 15.904}, "sites": [["Ca", "3a", 0, 0, 0], ["Ni", "3b", 0, 0, 0.5], ["C", "6c", 0, 0, 0.2412], ["O", "18f", 0.0294, 0.282, 0.2428]], "relaxed_in": "r²SCAN+U (U = 2.4 eV on Ni)", "starting_structure": "a calculated one from the Alexandria database", "slab": {"atoms": 60, "thickness_A": 15.9, "surface_cell": {"a": 4.79, "b": 8.29, "gamma": 90.0}}}, "ground_state": {"method": "r²SCAN+U", "program": "dft", "energy_above_hull_meV_per_atom": 3, "magnetic_order": "ferromagnetic", "kind_of_order_is_decided_in_this_method": false}, "notes_on_the_results": {"notes": ["Relaxing moves O atoms by up to 1.4 Å, so the values are of a face that has rearranged, and may no longer end as it was cut.", "The remaining notes are on the crystal's structure and ground state.", "The magnetic order is undecided, since the lowest states are too close to rank with confidence.", "The gap depends on the order: in r²SCAN+U and on the same k-points, another state, with opposed spins and no net moment, has a gap that is 0.10 eV wider."]}, "run_times": {"this_property": ["The learned potential PET-OMat, first guess at the structure, which DFT may not use (10 atoms): 6 s on 4 vCPUs (AMD EPYC).", "The learned potential PET-OMat, screening and relaxations of candidate slabs, 4 runs: from 94 s (at most 96 atoms, 1 face) to 6.2 min (at most 96 atoms, 12 faces) on 16 vCPUs (AMD EPYC), summing to 15 min.", "r²SCAN+U relaxation in a fixed cell (40 atoms, 12 k-points, spin-polarised, cell with vacuum, 5 steps): 24 s on 16 vCPUs (AMD EPYC).", "r²SCAN+U single point (40 atoms, 15 k-points, spin-polarised, cell with vacuum): 4 s on one H100 GPU.", "r²SCAN+U single point (10 atoms, 135 k-points, spin-polarised): 8 s on 4 vCPUs (AMD EPYC 9R45).", "r²SCAN+U relaxation in a fixed cell, 5 runs (spin-polarised, cell with vacuum): from 26 s (30 atoms, 12 k-points, 7 steps) to 58 s (60 atoms, 12 k-points, 5 steps) on 16 vCPUs, summing to 4.0 min.", "r²SCAN+U single point, 9 runs (spin-polarised): from 10 s (20 atoms, 75 k-points) to 54 s (60 atoms, 15 k-points, cell with vacuum) on 16 vCPUs (AMD EPYC), summing to 4.5 min.", "r²SCAN+U single point (10 atoms, 140 k-points, spin-polarised): 16 s on 4 vCPUs (AMD EPYC).", "r²SCAN+U single point with band energies, 3 runs (spin-polarised, cell with vacuum): from 98 s (50 atoms, 20 k-points, bands at 38 k-points) to 1.7 min (60 atoms, 15 k-points, bands at 29 k-points) on 16 vCPUs (AMD EPYC), summing to 4.9 min.", "r²SCAN+U single point with band energies, 2 runs (10 atoms, bands at 1 k-point, spin-polarised): 7 s (4×4×4 k-mesh) and 8 s (81 k-points) on 4 vCPUs.", "HSE06 single point with band energies (10 atoms, 4×4×4 k-mesh, bands at 1 k-point, spin-polarised): 18 s on 16 vCPUs (AMD EPYC).", "HSE06 single point, 3 runs (spin-polarised, cell with vacuum): from 69 s (30 atoms, 9 k-points) to 2.1 min (40 atoms, 6 k-points) on 16 vCPUs (AMD EPYC), summing to 5.1 min.", "Together these used 9.2 vCPU-hours and 4 s of an H100.", "These runs were for 3 cuts of its faces together."]}}